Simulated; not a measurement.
{"property": "capture of carriers at a defect's level", "host": "rutile TiO₂", "formula": "TiO2", "space_group": "P4_2/mnm", "defect": "Ni on a site of Ti", "symbol": "Ni_Ti", "level": "(0/-1)", "series": ["Capture at the levels of Ni_Ti in rutile TiO₂", "Capture at the (0/-1) level of Ni_Ti in rutile TiO₂, alone and with a neighbouring defect", "Capture at the (0/-1) level of defects on a site of Ti in rutile TiO₂", "Capture at the (0/-1) level of Ni on a cation's site, in several hosts"], "method": "Every value is calculated by DFT, and not measured, in our plane-wave PAW DFT code. Each is under its method's name: the screened hybrid HSE06; DD-r²SCAN, which is r²SCAN with a share of 1/ε∞ = 0.143 of unscreened exact exchange; the middle-range hybrid HISS; or plain r²SCAN, whose gap is too narrow. The cell has 144 sites, on r²SCAN's lattice, with one mean-value k-point and smooth cutoffs centred on 510 eV (HSE06 and HISS) and 540 eV (DD-r²SCAN and r²SCAN). Each charge's start came from a search of many sites, shapes and spins in r²SCAN and HSE06. HSE06 relaxed those starts. To find two states that a downhill path joins, one charge's structure is then given the other charge and relaxed. Each method relaxed both states at those spins, and followed each along the line through the minima, with closed shells kept unpolarised. Lower electronic states were searched for at both minima's structures, and not at the other points. The points take a looser SCF tolerance than the default, which moved a test's energy by under 0.2 meV. Where the carrier leaves its orbital on the defect, the difference of the two curves is extended as a straight line. Levels have Kumagai and Oba's correction (Phys. Rev. B 89, 195205), and count from that method's own band edges. The ions beyond the cell are added, as a second vibration that a point charge displaces, to the relaxation energies, Huang–Rhys factors, light, barriers and cross-sections. Cross-sections follow Alkauskas, Yan and Van de Walle (Phys. Rev. B 90, 075202), on each method's anharmonic curves. All take HSE06's electron–phonon coupling with the bands within 26 meV of the edge, uncorrected for the cell's charge, and a point charge's Sommerfeld factor at HSE06's harmonic mean mass. That analysis is by our own code. There is no spin–orbit coupling, dispersion term, vibrational entropy or narrowing of the gap by vibrations.", "lab_check": {"result": "This kind missed most of the marks that were set before it was compared with measurements. Only its levels passed. The figures are HSE06's, mostly for Si, Ge and GaN, and no gate oxide or silicon nitride was checked.", "levels": "Passed in HSE06 and DD-r²SCAN, and missed in the other two. 55 of 57 were found, and missed by 0.13 eV on average (10% of the gap), and by up to 0.67. DD-r²SCAN's missed by 0.13, HISS's by 0.18 and r²SCAN's by 0.28. Differences within a host missed by 0.14 eV, which is 90% of their mean size, though those over 0.2 eV had the right sign in 93% of pairs. The only three in oxides (Ga₂O₃ and ZnO) were all about 0.4 eV too shallow (34 to 71% of their depth). HSE06's gaps of GaN and AlN are 8% too narrow, and the other hybrids' 5 to 16% too wide. Oxides' gaps may be further off.", "relaxation_energies": "Missed. 20 were too large by 0.17 eV on average (53% of the measured mean), as an offset and not a factor, and the other hybrids' were larger still. In GaN about 0.07 eV of that comes from how the measured ones are defined. Changes within a host were good to 28%, and those over 0.1 eV had the right sign in 96% of pairs. Ten phonon energies were 37% too low, largely as they leave out the ions beyond the cell.", "light": "Missed. All 16 energies were too low, by 0.45 eV on average (17%; DD-r²SCAN's missed by 12% and HISS's by 11%) and by up to 1.3 in ZnO, though changes over 0.2 eV within a host all had the right sign. Ten widths in GaN were within 11% on average, but their order was unreliable.", "cross_sections": "Missed badly. 30 of 44 got a value. The 16 that release under three times their relaxation energy were off by a median factor of 10, and by up to 10⁵. The other 14 were off by a median factor of about 6,000, and by up to 10¹⁰ or more, nearly all too low, as were all 7 at attractive centres.", "barriers": "Missed. The cross-sections' own had a value for only 11, which missed by 0.02 eV on average, or as much as their size. Of the 16 classical barriers on the curves, 8 were under 0.1 eV, and the rest were 0.12 to 2.3 eV. So a high barrier or a small cross-section here doesn't show that the real capture is slow."}, "known_error": "A random sample, of 69 levels of 25 defects, was repeated in HSE06 in a cell about twice as large, at one k-point. In gaps over 2 eV the levels moved by 0.3% of the gap on average, the relaxation energies by 1.5% of their mean and the barriers by 5% of theirs. In narrower gaps those were 1.3%, 7% and 27%, the last mostly in a few cases. Cross-sections typically moved under twofold, but at worst by over 10⁵ (in Ge). By the later, fuller set of those repeats, about one in nine distances between the minima, and one in seven Huang–Rhys factors, moved by 10% or more. Searching 26 crossings in all coordinates changed their barriers by about 20% of their mean, and lowered 5 by over 0.1 eV. In a small cell, VASP's HSE06 repeated 172 sums of the two relaxation energies to 0.3% of their mean in the wider gaps, and to 0.5% in the narrower. In one more it ended in another electronic state, and was 55% higher. A barrier that rests on an extended curve is rough. Searching 47 defects again, with three times the random moves, found a state that was over 0.1 eV lower at 5 of their 154 stable charges (3%), all in oxides.", "definitions": "Q is the mass-weighted distance along the straight line from the higher charge's minimum (x = 0) to the lower's (x = 1). A charge's relaxation energy is its energy at the other's structure above its own minimum. Its phonon energy is from the cell's curvature along Q about that minimum, and its Huang–Rhys factor counts the phonons in its relaxation. A barrier on the curves is the least classical energy at which the two states meet, with the carrier at its band's edge. Tunnelling or a crossing off the line can make a real activation energy far lower, and a repulsive centre's field adds to it. Marcus's is (released − λ)²/4λ, for the mean relaxation energy λ, where the two are within twofold. A capture is inverted if it releases more than the final charge's relaxation energy. Light's energies are vertical ones, between the level and that band's edge. They're given where they lie in the gap and both charges keep the carrier on the defect, and don't show that it glows. A width is at half height, for a Gaussian. It takes one vibration along the line for all those in the cell, and so is narrower than they would give wherever soft and stiff ones both take part. A cross-section is for direct capture by many phonons alone, into one final structure, and is the coefficient over √(3kT/m), with the density-of-states mass. It leaves out capture through excited or hydrogen-like states, other vibrations, Auger capture and light, so a real one can be far larger. The carrier is taken to be in its band, though many oxides trap holes by themselves. A host's atom between the sites, with an empty site beside it, has sometimes just swung aside by about 1 Å, with its bonds whole. A small v is a vacancy.", "notes_with_values_in_HSE06_unless_they_name_another_method": ["This host has a very soft polar vibration, so its values depend more than most on the cell and the lattice.", "In this host HSE06 traps a hole with no defect, about 0.23 eV from its band's edge, and an electron about 0.21 eV from its own. So a defect binds one only by as much as its level is deeper than that.", "Some of these results are doubtful; see the notes after them."], "band_gap_eV": {"HSE06": 3.42, "DD-r²SCAN": 3.47, "HISS": 4.16, "r²SCAN": 2.22}, "level_above_valence_band_eV": {"HSE06": 0.44, "DD-r²SCAN": 0.54, "HISS": 0.59, "r²SCAN": 0.3}, "distance_between_the_minima_u½Å": {"HSE06": 2.99, "DD-r²SCAN": 2.68, "HISS": 2.27, "r²SCAN": 2.18}, "longest_move_of_an_atom_Å": {"HSE06": 0.16, "DD-r²SCAN": 0.16, "HISS": 0.17, "r²SCAN": 0.13}, "part_of_each_relaxation_energy_from_ions_beyond_the_cell_eV": 0.26, "states": [{"charge": 0, "net_spin_μB": 0, "structure_in_HSE06": "One Ni lies on a 6-fold site of Ti, with 6 O at 1.88 to 1.90 Å.", "relaxation_energy_eV": {"HSE06": 1.03, "DD-r²SCAN": 0.99, "HISS": 1.13, "r²SCAN": 0.81}, "phonon_energy_meV": {"HSE06": 28, "DD-r²SCAN": 30, "HISS": 39, "r²SCAN": 32}, "Huang_Rhys_factor": {"HSE06": 30.0, "DD-r²SCAN": 27.0, "HISS": 25.0, "r²SCAN": 20.0}}, {"charge": -1, "net_spin_μB": 1, "structure_in_HSE06": "One Ni lies on a 6-fold site of Ti, with 6 O at 1.91 to 2.05 Å.", "relaxation_energy_eV": {"HSE06": 1.08, "DD-r²SCAN": 1.04, "HISS": 1.2, "r²SCAN": 0.85}, "phonon_energy_meV": {"HSE06": 30, "DD-r²SCAN": 32, "HISS": 41, "r²SCAN": 34}, "Huang_Rhys_factor": {"HSE06": 30.0, "DD-r²SCAN": 27.0, "HISS": 26.0, "r²SCAN": 20.0}}], "electron_capture": {"reaction": "Ni_Ti(0) + e⁻ → Ni_Ti(-1)", "centre": "neutral", "energy_released_eV": {"HSE06": 2.98, "DD-r²SCAN": 2.94, "HISS": 3.56, "r²SCAN": 1.91}, "barrier_rests_on_an_extended_curve_in": "HSE06, DD-r²SCAN, HISS and r²SCAN", "Marcus's_barrier_eV": {"HSE06": 0.88, "DD-r²SCAN": 0.9, "HISS": 1.23, "r²SCAN": 0.35}, "emitted_light_eV": {"HSE06": 1.9, "DD-r²SCAN": 1.89, "HISS": 2.36, "r²SCAN": 1.07}, "its_width_at_0_K_eV": {"HSE06": 0.51, "DD-r²SCAN": 0.51, "HISS": 0.58, "r²SCAN": 0.48}, "direct_multiphonon_cross_section_at_300_K_cm²": {"HSE06": 4.9e-24, "DD-r²SCAN": 5.4e-24, "HISS": "under 1e-24", "r²SCAN": 2.4e-19}, "in_HSE06": {"coupling_eV_per_u½Å": 0.023, "coupling_taken_at": "Ni_Ti(0)", "Sommerfeld_factor_at_300_K": 1.0, "coefficient_at_300_K_cm³_per_s": 6.1e-17, "cross_section_cm²": {"150 K": "under 1e-24", "450 K": 6.4e-23}, "its_activation_energy_near_300_K_eV": 0.14}}, "hole_capture": {"reaction": "Ni_Ti(-1) + h⁺ → Ni_Ti(0)", "centre": "attractive", "energy_released_eV": {"HSE06": 0.44, "DD-r²SCAN": 0.54, "HISS": 0.59, "r²SCAN": 0.3}, "barrier_on_the_curves_eV": {"HSE06": 0.09, "DD-r²SCAN": 0.06, "HISS": 0.07, "r²SCAN": 0.09}, "Marcus's_barrier_eV": {"HSE06": 0.09, "DD-r²SCAN": 0.06, "HISS": 0.07, "r²SCAN": 0.08}, "absorbed_light_that_frees_the_carrier_eV": {"HSE06": 1.52, "DD-r²SCAN": 1.58, "HISS": 1.79, "r²SCAN": 1.15}, "doubts_on_the_cross_section": "The coupling along the line is very weak, as it is where symmetry forbids it, so other vibrations, or a band just past the edge, may carry the capture. An attractive centre often captures much faster through its hydrogen-like states.", "direct_multiphonon_cross_section_at_300_K_cm²": {"HSE06": 1e-19, "DD-r²SCAN": 3e-19, "HISS": 1.4e-19, "r²SCAN": 6.9e-20}, "its_range_among_the_hybrids_in_decades": 0.5, "in_HSE06": {"coupling_eV_per_u½Å": 0.0003, "coupling_taken_at": "Ni_Ti(0)", "Sommerfeld_factor_at_300_K": 1.3, "coefficient_at_300_K_cm³_per_s": 7.5e-13, "cross_section_cm²": {"150 K": 5.1e-20, "450 K": 1.5e-19}, "its_activation_energy_near_300_K_eV": 0.03}}, "agreement_between_methods": {"the_level_lies": {"in the gap's lower half": "HSE06, DD-r²SCAN, HISS and r²SCAN"}, "the_lower_barrier_on_the_curves_is": {"the hole's": "HSE06, DD-r²SCAN, HISS and r²SCAN"}, "the_electron's_capture_is": {"inverted": "HSE06, DD-r²SCAN, HISS and r²SCAN"}, "the_hole's_capture_is": {"not inverted": "HSE06, DD-r²SCAN, HISS and r²SCAN"}, "range_of_λ_among_the_hybrids_as_percent_of_its_mean": 14}, "atoms_in_HSE06": {"orbital_that_takes_the_carrier": "By Löwdin's projections at x = 0.5 and one k-point, which can make like atoms differ, it has 49% on Ni1 (mostly d), 12% on O4 (mostly p) and 11% on O6 (mostly p), and 1% on the half of the atoms that is furthest from the defect.", "bonds_and_near_distances_that_change_most_Å_from_0_to_-1": ["O7–Ti3 2.214 → 1.984", "O4–Ti2 2.085 → 1.869", "Ti1–O6 2.056 → 1.874", "O4–Ni1 1.882 → 2.051", "O6–Ni1 1.896 → 2.054", "Ti2–O8 1.866 → 1.995"], "columns": "atom | place at x = 0, in Å from the defect's middle | move to x = 1, in Å | moments at x = 0 and 1, in μB | Bader charges likewise", "nearest_atoms": ["Ni1 | 0.00 0.00 0.00 | -0.01 0.00 0.00 | 0.00 0.94 | 1.66 1.56", "O1 | -0.88 0.87 1.42 | -0.01 0.02 0.02 | 0.00 -0.03 | -1.09 -1.13", "O2 | 0.87 -0.87 -1.42 | 0.01 -0.02 -0.02 | 0.00 -0.03 | -1.09 -1.13", "O3 | -0.87 0.86 -1.43 | -0.01 0.01 -0.02 | 0.00 -0.03 | -1.10 -1.14", "O4 | 1.33 1.33 0.01 | 0.12 0.12 -0.01 | 0.00 0.05 | -1.09 -1.15", "O5 | 0.87 -0.87 1.43 | 0.01 -0.01 0.02 | 0.00 -0.03 | -1.10 -1.14", "O6 | -1.34 -1.34 -0.01 | -0.12 -0.12 0.01 | 0.00 0.05 | -1.11 -1.15", "Ti1 | -2.30 -2.27 1.55 | -0.01 -0.01 -0.10 | 0.00 0.01 | 2.45 2.45", "Ti2 | 2.33 2.35 -1.50 | -0.04 -0.06 0.07 | 0.00 0.01 | 2.44 2.44", "O7 | 3.13 3.13 0.01 | 0.07 0.07 -0.01 | 0.00 0.00 | -1.20 -1.23", "O8 | 3.18 3.18 -2.94 | 0.01 0.01 -0.03 | 0.00 0.00 | -1.22 -1.24", "Ti3 | 4.70 4.69 0.01 | -0.07 -0.12 -0.01 | 0.00 0.00 | 2.44 2.45"]}, "curves_in_HSE06": {"columns": "x | Q in u½Å | the cell's energy in eV above its own minimum, of Ni_Ti(0) | of Ni_Ti(-1). Brackets mark a point that the curve leaves out, as one charge's electrons are changing their state there or before it, and a dash one that wasn't obtained.", "points": ["-1.51 | -4.52 | 2.644 | –", "-1.17 | -3.49 | 1.439 | –", "-0.81 | -2.43 | 0.634 | (2.445)", "-0.42 | -1.27 | 0.158 | 1.651", "0.00 | 0.00 | 0.000 | 0.824", "0.25 | 0.75 | 0.050 | 0.472", "0.50 | 1.50 | 0.194 | 0.216", "0.75 | 2.25 | 0.432 | 0.056", "1.00 | 2.99 | 0.769 | 0.000", "1.40 | 4.19 | 1.545 | 0.167", "1.74 | 5.21 | (2.391) | 0.640", "2.05 | 6.14 | (3.314) | 1.444", "2.35 | 7.04 | – | 2.649"]}, "host_crystal": {"primitive_cell_Å": ["0.0000 0.0000 2.9532", "4.5962 0.0000 0.0000", "0.0000 4.5962 0.0000"], "supercell_matrix": [[3, 0, 2], [-3, 2, 0], [-3, 0, 2]], "nearest_image_Å": 12.8, "means_over_directions_in_r²SCAN": {"optical_permittivity": 7.0, "static_permittivity": 562.0, "mean_longitudinal_optical_phonon_meV": 95}, "masses_of_one_band_and_valley_in_HSE06": {"electron": {"density_of_states": 0.89, "harmonic_mean": 0.84}, "hole": {"density_of_states": 2.6, "harmonic_mean": 2.6}}}, "notes_on_the_results": {"notes_with_values_in_HSE06_unless_they_name_another_method": ["The search for starts, in HSE06 or r²SCAN, met a state well under its own lowest Ni_Ti(0), at this charge or another, in which the host had rearranged further or another defect had formed. That state wasn't taken as a start.", "In the search for starts Ni_Ti(0) had another spin within 0.1 eV, so its spin is undecided.", "At the other charge's structure Ni_Ti(0) has a lower electronic state than the one whose values are given: by 0.29 eV in HSE06 (net spin 2 μB), 0.31 eV in DD-r²SCAN (net spin 0 μB), 0.23 eV in HISS (net spin 0 μB) and 0.15 eV in r²SCAN (net spin 0 μB).", "With no defect, this host traps two holes in HSE06 as an O–O bond, and this level is little deeper than that, if at all. "]}, "run_times": ["HSE06 relaxation and search for lower electronic states in our DFT code, 3 runs (144 atoms): 36 to 43 s each on one H100.", "HSE06 in our DFT code: both charges' relaxations, the points of both curves, and the searches for lower electronic states (144 atoms): 196 s on one H100.", "HSE06 relaxation of the perfect supercell, and band edges in the primitive cell, in our DFT code (144 atoms): 18 s on one H200.", "HSE06 electron–phonon couplings with the band edges in our DFT code (144 atoms): 52 s on one H100.", "DD-r²SCAN in our DFT code: both charges' relaxations, the points of both curves, and the searches for lower electronic states (144 atoms): 209 s on one H100.", "DD-r²SCAN relaxation of the perfect supercell, and band edges in the primitive cell, in our DFT code (144 atoms): 30 s on one H200.", "HISS in our DFT code: both charges' relaxations, the points of both curves, and the searches for lower electronic states (144 atoms): 296 s on one H100.", "HISS relaxation of the perfect supercell, and band edges in the primitive cell, in our DFT code (144 atoms): 29 s on one H100.", "r²SCAN in our DFT code: both charges' relaxations, the points of both curves, and the searches for lower electronic states (144 atoms): 1,149 s on 32 vCPUs (AMD EPYC 9755).", "r²SCAN relaxation of the perfect supercell, and band edges in the primitive cell, in our DFT code (144 atoms): 14 s on 32 vCPUs (AMD EPYC)."]}